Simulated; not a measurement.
{"formula": "BaPt2Zn", "space_group": "R-3m", "property": "plasma frequency and Fermi velocity", "method": {"name": "r²SCAN", "program": "The DFT code and BoltzTraP2 26.3.1", "known_error": "In our tests on 28 metals, its plasma frequencies missed the measured ones by 13% in the median and were mostly too high, most of all in the magnets Fe and FeSn, at 1.7 and 2.6 times the measured."}, "notes": ["BoltzTraP2 interpolated the bands from 638 irreducible k-points. The sums over the Fermi surface are at 300 K, without spin–orbit coupling. The plasma frequency is Drude's, unscreened. All electrons are taken to have one mean free path λ, which isn't calculated. Correlations that make electrons heavier are left out."], "values": {"plasma_frequency_eV": 5.21, "rms_fermi_velocity_1e5_m_per_s": 7.04, "resistivity_times_mean_free_path_1e-16_ohm_m2": 13.9, "lowest_plasma_frequency_eV": 2.51, "highest_plasma_frequency_eV": 6.13, "resistivity_times_mean_free_path_along_best_axis_1e-16_ohm_m2": 10.4, "resistivity_times_mean_free_path_along_worst_axis_1e-16_ohm_m2": 41.6}, "structure": {"cell": {"a": 4.479, "c": 16.499}, "sites": [["Ba", "3a", 0, 0, 0], ["Pt", "6c", 0, 0, 0.1903], ["Zn", "3b", 0, 0, 0.5]], "relaxed_in": "r²SCAN", "starting_structure": "a calculated one from the Alexandria database"}, "ground_state": {"method": "r²SCAN", "program": "dft", "energy_above_hull_meV_per_atom": 93, "magnetic_order": "none"}, "notes_on_the_results": {"notes": ["The plasma frequency is 6.13 eV in the ab plane and 2.51 along c, with a root mean square of 5.21. On their own k-mesh, these sums have 0.50 states per eV and atom at the Fermi level.", "The resistivity times λ is 10.4 × 10⁻¹⁶ Ω m² in the ab plane and 41.6 along c, with a harmonic mean of 13.9."]}, "run_times": {"this_property": ["r²SCAN single point with band energies, 4 runs (4 atoms, 675 k-points): from 16 s (bands at 98 k-points) to 34 s (bands at 264 k-points) on 4 vCPUs (Intel Xeon), summing to 1.9 min.", "r²SCAN single point with band energies (4 atoms, 675 k-points, bands at 638 k-points): 5 s on 16 vCPUs (AMD EPYC).", "BoltzTraP2, band interpolation and Boltzmann transport, 3 runs (4 atoms, 2 bands): from 5 s (98 irreducible k-points) to 6 s (638 irreducible k-points) on 4 vCPUs (AMD EPYC), summing to 17 s.", "Together these used 9.9 vCPU-minutes."]}}